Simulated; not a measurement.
{"property": "capture of carriers at a defect's level", "host": "zinc-blende ZnS", "formula": "ZnS", "space_group": "F-43m", "defect": "Sn on a site of Zn", "symbol": "Sn_Zn", "level": "(+1/0)", "series": ["Capture at the levels of Sn_Zn in zinc-blende ZnS", "Capture at the (+1/0) level of Sn_Zn in zinc-blende ZnS, alone and with a neighbouring defect", "Capture at the (+1/0) level of defects on a site of Zn in zinc-blende ZnS", "Capture at the (+1/0) level of Sn on a cation's site, in several hosts"], "method": "Every value is calculated by DFT, and not measured, in our plane-wave PAW DFT code. Each is under its method's name: the screened hybrid HSE06; DD-r²SCAN, which is r²SCAN with a share of 1/ε∞ = 0.184 of unscreened exact exchange; the middle-range hybrid HISS; or plain r²SCAN, whose gap is too narrow. The cell has 216 sites, on r²SCAN's lattice, with one mean-value k-point and smooth cutoffs centred on 300 eV (HSE06 and HISS) and 360 eV (DD-r²SCAN and r²SCAN). Each charge's start came from a search of many sites, shapes and spins in r²SCAN and HSE06. HSE06 relaxed those starts. To find two states that a downhill path joins, one charge's structure is then given the other charge and relaxed. Each method relaxed both states at those spins, and followed each along the line through the minima, with closed shells kept unpolarised. Lower electronic states were searched for at both minima's structures, and not at the other points. The points take a looser SCF tolerance than the default, which moved a test's energy by under 0.2 meV. Where the carrier leaves its orbital on the defect, the difference of the two curves is extended as a straight line. Levels have Kumagai and Oba's correction (Phys. Rev. B 89, 195205), and count from that method's own band edges. The ions beyond the cell are added, as a second vibration that a point charge displaces, to the relaxation energies, Huang–Rhys factors, light, barriers and cross-sections. Cross-sections follow Alkauskas, Yan and Van de Walle (Phys. Rev. B 90, 075202), on each method's anharmonic curves. All take HSE06's electron–phonon coupling with the bands within 26 meV of the edge, uncorrected for the cell's charge, and a point charge's Sommerfeld factor at HSE06's harmonic mean mass. That analysis is by our own code. There is no spin–orbit coupling, dispersion term, vibrational entropy or narrowing of the gap by vibrations.", "lab_check": {"result": "This kind missed most of the marks that were set before it was compared with measurements. Only its levels passed. The figures are HSE06's, mostly for Si, Ge and GaN, and no gate oxide or silicon nitride was checked.", "levels": "Passed in HSE06 and DD-r²SCAN, and missed in the other two. 55 of 57 were found, and missed by 0.13 eV on average (10% of the gap), and by up to 0.67. DD-r²SCAN's missed by 0.13, HISS's by 0.18 and r²SCAN's by 0.28. Differences within a host missed by 0.14 eV, which is 90% of their mean size, though those over 0.2 eV had the right sign in 93% of pairs. The only three in oxides (Ga₂O₃ and ZnO) were all about 0.4 eV too shallow (34 to 71% of their depth). HSE06's gaps of GaN and AlN are 8% too narrow, and the other hybrids' 5 to 16% too wide. Oxides' gaps may be further off.", "relaxation_energies": "Missed. 20 were too large by 0.17 eV on average (53% of the measured mean), as an offset and not a factor, and the other hybrids' were larger still. In GaN about 0.07 eV of that comes from how the measured ones are defined. Changes within a host were good to 28%, and those over 0.1 eV had the right sign in 96% of pairs. Ten phonon energies were 37% too low, largely as they leave out the ions beyond the cell.", "light": "Missed. All 16 energies were too low, by 0.45 eV on average (17%; DD-r²SCAN's missed by 12% and HISS's by 11%) and by up to 1.3 in ZnO, though changes over 0.2 eV within a host all had the right sign. Ten widths in GaN were within 11% on average, but their order was unreliable.", "cross_sections": "Missed badly. 30 of 44 got a value. The 16 that release under three times their relaxation energy were off by a median factor of 10, and by up to 10⁵. The other 14 were off by a median factor of about 6,000, and by up to 10¹⁰ or more, nearly all too low, as were all 7 at attractive centres.", "barriers": "Missed. The cross-sections' own had a value for only 11, which missed by 0.02 eV on average, or as much as their size. Of the 16 classical barriers on the curves, 8 were under 0.1 eV, and the rest were 0.12 to 2.3 eV. So a high barrier or a small cross-section here doesn't show that the real capture is slow."}, "known_error": "A random sample, of 69 levels of 25 defects, was repeated in HSE06 in a cell about twice as large, at one k-point. In gaps over 2 eV the levels moved by 0.3% of the gap on average, the relaxation energies by 1.5% of their mean and the barriers by 5% of theirs. In narrower gaps those were 1.3%, 7% and 27%, the last mostly in a few cases. Cross-sections typically moved under twofold, but at worst by over 10⁵ (in Ge). By the later, fuller set of those repeats, about one in nine distances between the minima, and one in seven Huang–Rhys factors, moved by 10% or more. Searching 26 crossings in all coordinates changed their barriers by about 20% of their mean, and lowered 5 by over 0.1 eV. In a small cell, VASP's HSE06 repeated 172 sums of the two relaxation energies to 0.3% of their mean in the wider gaps, and to 0.5% in the narrower. In one more it ended in another electronic state, and was 55% higher. A barrier that rests on an extended curve is rough. Searching 47 defects again, with three times the random moves, found a state that was over 0.1 eV lower at 5 of their 154 stable charges (3%), all in oxides.", "definitions": "Q is the mass-weighted distance along the straight line from the higher charge's minimum (x = 0) to the lower's (x = 1). A charge's relaxation energy is its energy at the other's structure above its own minimum. Its phonon energy is from the cell's curvature along Q about that minimum, and its Huang–Rhys factor counts the phonons in its relaxation. A barrier on the curves is the least classical energy at which the two states meet, with the carrier at its band's edge. Tunnelling or a crossing off the line can make a real activation energy far lower, and a repulsive centre's field adds to it. Marcus's is (released − λ)²/4λ, for the mean relaxation energy λ, where the two are within twofold. A capture is inverted if it releases more than the final charge's relaxation energy. Light's energies are vertical ones, between the level and that band's edge. They're given where they lie in the gap and both charges keep the carrier on the defect, and don't show that it glows. A width is at half height, for a Gaussian. It takes one vibration along the line for all those in the cell, and so is narrower than they would give wherever soft and stiff ones both take part. A cross-section is for direct capture by many phonons alone, into one final structure, and is the coefficient over √(3kT/m), with the density-of-states mass. It leaves out capture through excited or hydrogen-like states, other vibrations, Auger capture and light, so a real one can be far larger. The carrier is taken to be in its band, though many oxides trap holes by themselves. A host's atom between the sites, with an empty site beside it, has sometimes just swung aside by about 1 Å, with its bonds whole. A small v is a vacancy.", "notes_with_values_in_HSE06_unless_they_name_another_method": ["Some of these results are doubtful; see the notes after them."], "band_gap_eV": {"HSE06": 3.38, "DD-r²SCAN": 3.94, "HISS": 3.92, "r²SCAN": 2.71}, "level_above_valence_band_eV": {"HSE06": 1.83, "DD-r²SCAN": 2.1, "HISS": 2.16, "r²SCAN": 1.36}, "distance_between_the_minima_u½Å": {"HSE06": 5.71, "DD-r²SCAN": 5.45, "HISS": 4.04, "r²SCAN": 2.26}, "longest_move_of_an_atom_Å": {"HSE06": 0.37, "DD-r²SCAN": 0.34, "HISS": 0.23, "r²SCAN": 0.16}, "part_of_each_relaxation_energy_from_ions_beyond_the_cell_eV": 0.08, "states": [{"charge": 1, "net_spin_μB": 1, "structure_in_HSE06": "One Sn lies on a 4-fold site of Zn, with 4 S at 2.55 Å.", "relaxation_energy_eV": {"HSE06": 0.64, "DD-r²SCAN": 0.64, "HISS": 0.66, "r²SCAN": 0.51}, "phonon_energy_meV": {"HSE06": 11, "DD-r²SCAN": 12, "HISS": 17, "r²SCAN": 28}, "Huang_Rhys_factor": {"HSE06": 51.0, "DD-r²SCAN": 49.0, "HISS": 36.0, "r²SCAN": 17.0}}, {"charge": 0, "net_spin_μB": 0, "structure_in_HSE06": "One Sn lies 0.37 Å from a 4-fold site of Zn, with 4 S at 2.68 to 2.69 Å.", "relaxation_energy_eV": {"HSE06": 0.61, "DD-r²SCAN": 0.63, "HISS": 0.68, "r²SCAN": 0.55}, "phonon_energy_meV": {"HSE06": 13, "DD-r²SCAN": 14, "HISS": 18, "r²SCAN": 27}, "Huang_Rhys_factor": {"HSE06": 41.0, "DD-r²SCAN": 41.0, "HISS": 35.0, "r²SCAN": 19.0}}], "electron_capture": {"reaction": "Sn_Zn(+1) + e⁻ → Sn_Zn(0)", "centre": "attractive", "energy_released_eV": {"HSE06": 1.55, "DD-r²SCAN": 1.84, "HISS": 1.76, "r²SCAN": 1.35}, "barrier_rests_on_an_extended_curve_in": "r²SCAN", "barrier_on_the_curves_eV": {"HSE06": 0.88, "DD-r²SCAN": 1.44, "HISS": 0.6, "r²SCAN": 0.32}, "Marcus's_barrier_eV": {"HSE06": 0.34, "DD-r²SCAN": 0.57, "HISS": 0.45, "r²SCAN": 0.32}, "emitted_light_eV": {"HSE06": 0.94, "DD-r²SCAN": 1.21, "HISS": 1.09, "r²SCAN": 0.8}, "its_width_at_0_K_eV": {"HSE06": 0.21, "DD-r²SCAN": 0.22, "HISS": 0.27, "r²SCAN": 0.3}, "absorbed_light_that_frees_the_carrier_eV": {"HSE06": 2.18, "DD-r²SCAN": 2.48, "HISS": 2.42, "r²SCAN": 1.85}, "doubts_on_the_cross_section": "An attractive centre often captures much faster through its hydrogen-like states.", "direct_multiphonon_cross_section_at_300_K_cm²": {"HSE06": 2.3e-21, "DD-r²SCAN": "under 1e-24", "HISS": 2.3e-20}, "in_HSE06": {"coupling_eV_per_u½Å": 0.028, "coupling_taken_at": "Sn_Zn(0)", "Sommerfeld_factor_at_300_K": 8.5, "coefficient_at_300_K_cm³_per_s": 6e-14, "cross_section_cm²": {"150 K": 1.2e-23, "450 K": 8.6e-20}, "its_activation_energy_near_300_K_eV": 0.23}}, "hole_capture": {"reaction": "Sn_Zn(0) + h⁺ → Sn_Zn(+1)", "centre": "neutral", "energy_released_eV": {"HSE06": 1.83, "DD-r²SCAN": 2.1, "HISS": 2.16, "r²SCAN": 1.36}, "barrier_on_the_curves_eV": {"HSE06": 0.78, "DD-r²SCAN": 1.2, "HISS": 1.2, "r²SCAN": 0.48}, "Marcus's_barrier_eV": {"HSE06": 0.59, "DD-r²SCAN": 0.83, "HISS": 0.84, "r²SCAN": 0.33}, "emitted_light_eV": {"HSE06": 1.2, "DD-r²SCAN": 1.46, "HISS": 1.5, "r²SCAN": 0.86}, "its_width_at_0_K_eV": {"HSE06": 0.24, "DD-r²SCAN": 0.24, "HISS": 0.27, "r²SCAN": 0.27}, "absorbed_light_that_frees_the_carrier_eV": {"HSE06": 2.44, "DD-r²SCAN": 2.73, "HISS": 2.83, "r²SCAN": 1.91}, "direct_multiphonon_cross_section_at_300_K_cm²": {"HSE06": 1.7e-24, "DD-r²SCAN": "under 1e-24", "HISS": "under 1e-24"}, "in_HSE06": {"coupling_eV_per_u½Å": 0.0047, "coupling_taken_at": "Sn_Zn(+1)", "Sommerfeld_factor_at_300_K": 1.0, "coefficient_at_300_K_cm³_per_s": 1.9e-17, "cross_section_cm²": {"150 K": "under 1e-24", "450 K": 3.5e-22}}}, "agreement_between_methods": {"the_level_lies": {"in the gap's upper half": "HSE06, DD-r²SCAN, HISS and r²SCAN"}, "the_lower_barrier_on_the_curves_is": {"the hole's": "HSE06 and DD-r²SCAN", "the electron's": "HISS and r²SCAN"}, "the_electron's_capture_is": {"inverted": "HSE06, DD-r²SCAN, HISS and r²SCAN"}, "the_hole's_capture_is": {"inverted": "HSE06, DD-r²SCAN, HISS and r²SCAN"}, "range_of_λ_among_the_hybrids_as_percent_of_its_mean": 7}, "atoms_in_HSE06": {"orbital_that_takes_the_carrier": "By Löwdin's projections at x = 0.5 and one k-point, which can make like atoms differ, it has 32% on Sn1 (mostly s), 16% on S4 (mostly p), 16% on S3 (mostly p), 16% on S2 (mostly p) and 8% on S1 (mostly p), and 1% on the half of the atoms that is furthest from the defect.", "bonds_and_near_distances_that_change_most_Å_from_+1_to_0": ["S3–Sn1 2.551 → 2.687", "S4–Sn1 2.551 → 2.686", "S2–Sn1 2.551 → 2.685", "S1–Sn1 2.550 → 2.677", "Zn2–S3 2.368 → 2.301", "Zn1–S3 2.368 → 2.301"], "columns": "atom | place at x = 0, in Å from the defect's middle | move to x = 1, in Å | moments at x = 0 and 1, in μB | Bader charges likewise", "nearest_atoms": ["Sn1 | 0.00 0.00 0.00 | 0.21 0.21 -0.21 | 0.23 0.00 | 1.32 1.10", "S1 | -1.47 -1.47 1.47 | 0.14 0.14 -0.14 | 0.15 0.00 | -0.95 -0.99", "S2 | 1.47 -1.48 -1.47 | 0.09 -0.20 -0.09 | 0.16 0.00 | -0.95 -1.01", "S3 | -1.48 1.47 -1.47 | -0.20 0.09 -0.09 | 0.16 0.00 | -0.95 -1.01", "S4 | 1.47 1.47 1.48 | 0.09 0.09 0.20 | 0.16 0.00 | -0.95 -1.01", "Zn1 | -2.77 2.76 0.03 | -0.04 0.02 -0.01 | 0.01 0.00 | 0.98 0.98", "Zn2 | -2.77 -0.03 -2.77 | -0.04 0.01 -0.02 | 0.01 0.00 | 0.98 0.98"]}, "curves_in_HSE06": {"columns": "x | Q in u½Å | the cell's energy in eV above its own minimum, of Sn_Zn(+1) | of Sn_Zn(0). Brackets mark a point that the curve leaves out, as one charge's electrons are changing their state there or before it, and a dash one that wasn't obtained.", "points": ["-2.11 | -12.03 | 2.620 | 3.771", "-1.59 | -9.09 | 1.421 | 2.602", "-1.08 | -6.19 | 0.624 | 1.740", "-0.53 | -3.00 | 0.139 | 1.038", "0.00 | 0.00 | 0.000 | 0.523", "0.25 | 1.43 | 0.031 | 0.319", "0.50 | 2.85 | 0.128 | 0.153", "0.75 | 4.28 | 0.299 | 0.041", "1.00 | 5.71 | 0.551 | 0.000", "1.47 | 8.39 | 1.249 | 0.163", "1.89 | 10.81 | 2.107 | 0.606", "2.35 | 13.42 | 3.220 | 1.385", "2.86 | 16.35 | (4.533) | 2.561"]}, "repeats": {"HSE06_in_64_sites_at_one_k_point": {"level_above_valence_band_eV": 1.82, "distance_u½Å": 6.7, "relaxation_energies_eV": [0.69, 0.65], "barriers_eV": {"electron": "not found, as the level stops moving", "hole": 0.65}, "sum_of_that_cell's_own_two_relaxation_energies_at_those_structures_eV": {"HSE06 in our DFT code": 1.088, "HSE06 in VASP 6.6.1, at 600 eV": 1.088, "the RPA on HSE06's orbitals, in our DFT code, for which one k-point is rough, above all in a narrow gap": 1.013}}, "HSE06_in_512_sites_at_one_k_point": {"level_above_valence_band_eV": 1.83, "distance_u½Å": 5.46, "relaxation_energies_eV": [0.63, 0.61], "barriers_eV": {"electron": 0.84, "hole": 0.81}, "cross_sections_at_300_K_cm²": {"electron": 2.1e-21, "hole": "under 1e-24"}}}, "host_crystal": {"primitive_cell_Å": ["2.6951 -2.6951 0.0000", "-2.6951 0.0000 -2.6951", "2.6951 2.6951 0.0000"], "supercell_matrix": [[-3, 0, 3], [-3, 0, -3], [-3, -6, -3]], "nearest_image_Å": 16.2, "means_over_directions_in_r²SCAN": {"optical_permittivity": 5.43, "static_permittivity": 8.53, "mean_longitudinal_optical_phonon_meV": 42}, "masses_of_one_band_and_valley_in_HSE06": {"electron": {"density_of_states": 0.2, "harmonic_mean": 0.2}, "hole": {"density_of_states": 1.0, "harmonic_mean": 0.39}}}, "notes_on_the_results": {"notes_with_values_in_HSE06_unless_they_name_another_method": ["In r²SCAN an atom ended over 0.25 Å from its start, so the values are for another structure than HSE06's."]}, "run_times": ["HSE06 relaxation and search for lower electronic states in our DFT code, 3 runs (216 atoms): 23 to 29 s each on one H200.", "HSE06 in our DFT code: both charges' relaxations, the points of both curves, and the searches for lower electronic states, 3 runs (64 to 512 atoms): 72 to 1,116 s each on one H200.", "HSE06 relaxation of the perfect supercell, and band edges in the primitive cell, in our DFT code, 3 runs (64 to 512 atoms): 15 to 24 s each on one H200.", "HSE06 electron–phonon couplings with the band edges in our DFT code, 2 runs (216 to 512 atoms): 151 to 950 s each on one H200.", "DD-r²SCAN in our DFT code: both charges' relaxations, the points of both curves, and the searches for lower electronic states (216 atoms): 341 s on one H200.", "DD-r²SCAN relaxation of the perfect supercell, and band edges in the primitive cell, in our DFT code (216 atoms): 14 s on one H200.", "HISS in our DFT code: both charges' relaxations, the points of both curves, and the searches for lower electronic states (216 atoms): 248 s on one H200.", "HISS relaxation of the perfect supercell, and band edges in the primitive cell, in our DFT code (216 atoms): 30 s on one H200.", "r²SCAN in our DFT code: both charges' relaxations, the points of both curves, and the searches for lower electronic states (216 atoms): 1,317 s on 32 vCPUs (AMD EPYC).", "r²SCAN relaxation of the perfect supercell, and band edges in the primitive cell, in our DFT code (216 atoms): 44 s on 32 vCPUs (Intel Xeon).", "two points in the RPA on HSE06's orbitals in our DFT code, in the small cell, 2 runs (64 atoms): 129 to 170 s each on one H200."]}